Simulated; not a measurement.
{"formula": "C8H16N4O5", "space_group": "P2_1", "property": "spin–orbit splittings at the band edges", "method": {"name": "r²SCAN with spin–orbit coupling", "program": "dft", "known_error": "In our tests on 11 semiconductors with no atom heavier than tellurium, r²SCAN's split-off energies were typically 5% under the measured ones (in Carrier and Wei, arXiv:cond-mat/0403409), while its gaps are usually too narrow, and its spin splittings have had only one test against measurement (Sakano et al., arXiv:1205.3005)."}, "notes": ["The bands, and so the gap, were made self-consistent with spin–orbit coupling, with no atom moved.", "Coordinates of k are in the reciprocal axes of the conventional cell.", "The remaining notes are on the crystal's structure and ground state.", "In a crystal of molecules, the gap in r²SCAN+rVV10 was typically 35 to 45% narrower than by G₀W₀ in our tests."], "structure": {"cell": {"a": 5.972, "b": 7.171, "c": 12.685, "beta": 100.52}, "sites": [["C", "2a", 0.0224, 0, 0.3401], ["C", "2a", 0.0662, 0.3351, 0.7339], ["C", "2a", 0.1593, 0.574, 0.2167], ["C", "2a", 0.2032, 0.9204, 0.5383], ["C", "2a", 0.205, 0.9465, 0.4311], ["C", "2a", 0.2791, 0.3926, 0.8151], ["C", "2a", 0.3659, 0.5276, 0.1678], ["C", "2a", 0.4534, 0.3686, 0.483], ["H", "2a", 0.0571, 0.6723, 0.9569], ["H", "2a", 0.0651, 0.937, 0.5818], ["H", "2a", 0.0806, 0.1111, 0.2921], ["H", "2a", 0.1208, 0.5583, 0.6283], ["H", "2a", 0.1216, 0.2238, 0.6852], ["H", "2a", 0.1421, 0.2283, 0.9868], ["H", "2a", 0.2213, 0.8466, 0.189], ["H", "2a", 0.2087, 0.9408, 0.9892], ["H", "2a", 0.275, 0.3332, 0.4696], ["H", "2a", 0.3275, 0.549, 0.0813], ["H", "2a", 0.3127, 0.2422, 0.1601], ["H", "2a", 0.4463, 0.848, 0.019], ["H", "2a", 0.4252, 0.8099, 0.8481], ["H", "2a", 0.4899, 0.9255, 0.3498], ["H", "2a", 0.5066, 0.6189, 0.2009], ["H", "2a", 0.4939, 0.3209, 0.2751], ["O", "2a", 0.0471, 0.4522, 0.2514], ["O", "2a", 0.1012, 0.1413, 0.0406], ["O", "2a", 0.2818, 0.3689, 0.9135], ["O", "2a", 0.2968, 0.8333, 0.9713], ["O", "2a", 0.4437, 0.4551, 0.7766], ["N", "2a", 0.113, 0.7578, 0.2171], ["N", "2a", 0.4172, 0.8712, 0.591], ["N", "2a", 0.4259, 0.912, 0.4197], ["N", "2a", 0.4402, 0.3345, 0.1909]], "relaxed_in": "r²SCAN+rVV10", "starting_structure": "a measured one from the Crystallography Open Database"}, "values": {"r²SCAN_gap_without_the_coupling_eV": 4.77, "r²SCAN_gap_with_the_coupling_eV": 4.77, "valence_top_at": "zone-boundary point k = (0.5, 0, 0)", "conduction_bottom_at": "zone-boundary point k = (0.5, 0, 0)", "valence_spin_splitting_meV": 0, "valence_spin_splitting_coefficient_α_eV_Å": "under 0.05", "conduction_spin_splitting_meV": 0, "conduction_spin_splitting_coefficient_α_eV_Å": "under 0.05"}, "ground_state": {"method": "r²SCAN+rVV10", "program": "dft", "energy_above_hull_meV_per_atom": 121, "magnetic_order": "none"}, "notes_on_the_results": {"notes": ["Without the coupling, neither edge is a threefold level that lies clear of the other bands, so no split-off energy is given.", "Spins at the valence edge: the band's two branches lie within 1 meV of each other. Near the zone-boundary point k = (0.5, 0, 0) they have no splitting that is linear in k, or one with a coefficient under 0.05 eV Å.", "Spins at the conduction edge: the band's two branches lie within 1 meV of each other. Near the zone-boundary point k = (0.5, 0, 0) they have no splitting that is linear in k, or one with a coefficient under 0.05 eV Å."]}, "run_times": {"this_property": ["r²SCAN single point, 2 runs (66 atoms): 17 s (24 k-points) and 19 s (72 k-points) on 16 vCPUs.", "r²SCAN single point with band energies, 3 runs (66 atoms, 24 k-points): from 22 s (bands at 19 k-points) to 34 s (bands at 55 k-points) on 16 vCPUs (Intel Xeon), summing to 89 s.", "r²SCAN+SOC single point with band energies (66 atoms, 24 k-points, with a search for the band edges over many further k-points): 3.1 min on 16 vCPUs (Intel Xeon).", "Together these used 84 vCPU-minutes."]}}